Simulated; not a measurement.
{"material": "amorphous SiO₂/largely crystalline HfO₂ with an oxide layer of 50% Sm and 50% V", "family": "dipole layers between amorphous silica and largely crystalline hafnia", "design": {"dopant": "Sm", "codopant": "V", "share": 50}, "added_cations_1e14_per_cm2": {"Sm": 3.63, "V": 3.63}, "method": "Learned potentials made this structure. NEP89 quenched the two films, and PET-MAD relaxed them, and then, with every mass set to 25 u, melted the middle of the stack at 5000 K, held it at 3200 K for 4.5 ps, cooled it to 1400 K in 9 ps and then to 100 K, and relaxed it. r²SCAN in our DFT code at 500 eV (PAW, Γ point, dipole correction) then relaxed it for up to 12 steps, towards 0.12 eV/Å. Atoms tagged 0 stayed where the potentials put them, and those tagged 2 moved as one body. The undoped stacks' and crystalline oxides' values were calculated beforehand in our DFT code, with the same PAW files. A threshold shift is the vacuum step of a blank, which is the same stack with a layer of HfO₂, less this stack's. The learned potential is poor for open 4f shells, so it melted Y in place of Sm, and only the DFT relaxation tells the two apart. There Sm is trivalent, with its 4f electrons held in the core, so their levels are left out of the gap.", "check_against_measurements": "This method missed its check: for six elements, differences between mean shifts were 0.32 V off, where 0.25 was allowed and predicting no change gives 0.44. That supports a large change's direction, and not its size. The other quantities are unchecked. No measured shift was compared for Sm. No measured shift was compared for V.", "limits": "There is no silicon channel, gate metal or fixed charge, and the layer was put at the interface by hand. The potentials have no explicit long-range electrostatics. PET-MAD's energies favour large dipoles more than r²SCAN's do, so it probably exaggerates differences between layers. The slab's free faces can set its gap. The melt's height is fixed by an assumed volume for each oxide, which the added thickness mostly repeats.", "note": "This is one small glass. Its step scatters from glass to glass by 0.6 to 1.2 V, depending on the layer, so only the mean of many is a prediction. A state's shares are as our DFT code divides it among the atoms, and another division would give other shares.", "caution": "Some of these results are doubtful; see the notes after them.", "zero_of_the_shifts": "The blank only adds HfO₂ to HfO₂, which should shift nothing, yet its vacuum step lies 0.26 ± 0.05 V from that of the stack with no layer, for an unknown cause. So the zero of these shifts is unsure by about that much, and those from the blank were mostly more negative than the measured ones. This layer's mean shift is negative from the blank and positive from the stack with no layer, so the calculation doesn't show which way it moves a threshold.", "threshold_shift_of_all_cells_V": {"mean": -0.241, "standard_error": 0.066, "cells": 127, "mean_from_the_stack_with_no_layer": 0.026}, "r2SCAN": {"vacuum_step_hafnia_less_silica_eV": -1.237, "slab_gap_eV": 2.559, "highest_filled_state_shares": {"O": 0.95, "Si": 0.0, "Hf": 0.05, "Sm": 0.0, "V": 0.0}, "lowest_empty_state_shares": {"O": 0.27, "Si": 0.0, "Hf": 0.03, "Sm": 0.01, "V": 0.69}, "threshold_shift_V": -0.351, "largest_force_left_eV_per_angstrom": 1.203, "dopants": {"Sm": {"effective_coordination_number": 5.9, "oxygen_bond_angstrom": 2.343, "share_of_its_oxygens_on_Si": 0.19, "share_of_its_oxygens_on_Hf": 0.48}, "V": {"effective_coordination_number": 3.83, "oxygen_bond_angstrom": 1.725, "share_of_its_oxygens_on_Si": 0.06, "share_of_its_oxygens_on_Hf": 0.5}}, "Si_O_Si_bridges": 45, "oxygens_on_one_Si": 6, "O_O_bonds": 0}, "structure_from_the_learned_potentials": {"cell_angstrom": [10.5, 10.5, 30.0], "elements": "O Si O O Si O O O O O O O Si Si O O Si Si O O Si O O O O O O Si Si O Si Si O Si Si Si O Si O O O Si Si O O O O O Si Si O O Si Si O O O O O O Si O O O O Si O O O O Si O O O O Hf O O Hf O O O O O O O Hf O O O O O O Hf O O O O Hf O O O Hf Hf O O Hf Hf O O O O O O O O Hf O Hf O Hf Hf O Hf O Hf O Hf O Hf Hf O Hf O O Hf O Hf Hf O O Hf O Hf O Sm V O O O Sm O Sm Sm O O O O O O O V O O O V V O", "tags": "111010100010011100000100100111111011000101011111000100100001010010110010122222112211112221212122112212111122211111121222122221212111212122211211111111111111111111111111", "positions_angstrom": [[2.451, 5.039, 10.377], [2.779, 9.463, 12.21], [2.63, 2.515, 10.497], [10.174, 3.996, 5.421], [6.646, 2.701, 13.285], [6.128, 1.006, 5.899], [5.564, 1.239, 10.348], [4.032, 7.667, 8.522], [0.287, 7.834, 7.737], [8.171, 8.088, 8.086], [5.828, 1.338, 12.913], [9.475, 1.37, 5.812], [5.433, 10.312, 6.793], [2.56, 3.783, 9.388], [9.866, 8.812, 10.091], [9.331, 0.312, 11.756], [9.619, 8.668, 8.487], [2.504, 10.096, 7.055], [2.319, 4.42, 5.8], [2.261, 8.677, 6.253], [0.765, 8.012, 6.193], [6.946, 7.18, 10.19], [1.303, 0.606, 6.682], [10.314, 9.224, 5.582], [1.098, 9.481, 12.017], [5.412, 8.695, 6.476], [7.575, 3.194, 5.723], [1.132, 5.996, 10.495], [5.311, 0.375, 11.71], [5.882, 4.151, 13.051], [6.776, 7.862, 11.709], [8.826, 1.792, 11.22], [10.231, 2.585, 10.954], [4.936, 7.294, 7.218], [5.836, 5.628, 13.762], [1.064, 2.111, 10.133], [6.409, 2.52, 8.025], [6.594, 1.3, 9.086], [6.242, 6.45, 7.665], [1.178, 3.021, 8.778], [8.523, 5.543, 8.645], [0.003, 10.038, 10.938], [10.264, 0.127, 6.466], [8.05, 1.477, 9.806], [10.4, 5.034, 9.977], [3.703, 0.269, 11.996], [5.862, 6.829, 12.647], [8.929, 4.526, 16.731], [9.132, 2.937, 6.13], [0.816, 5.0, 6.053], [6.099, 10.469, 8.276], [1.64, 7.29, 9.603], [6.217, 2.586, 6.4], [9.75, 4.507, 8.519], [3.309, 8.548, 10.972], [9.269, 3.171, 7.734], [0.504, 5.069, 7.651], [4.152, 6.164, 6.342], [0.719, 6.55, 5.489], [6.033, 9.378, 11.643], [3.755, 4.588, 6.572], [0.776, 6.514, 11.956], [2.544, 9.824, 8.647], [3.454, 4.271, 8.136], [0.829, 0.537, 9.999], [7.463, 6.754, 8.658], [7.211, 5.733, 14.687], [7.949, 2.63, 12.263], [3.888, 0.28, 6.652], [4.923, 3.544, 6.074], [2.856, 8.334, 9.415], [9.679, 10.195, 7.929], [2.518, 7.801, 16.298], [2.745, 2.362, 22.559], [0.02, 2.353, 22.754], [4.15, 7.603, 23.049], [2.778, 0.605, 24.51], [8.029, 0.605, 24.51], [3.763, 6.273, 16.594], [0.262, 9.536, 14.685], [0.013, 5.85, 22.758], [8.023, 4.104, 24.524], [4.298, 2.086, 19.09], [6.378, 5.803, 18.933], [1.36, 0.683, 20.621], [8.316, 7.383, 16.565], [9.396, 4.1, 23.049], [2.774, 4.102, 24.519], [0.339, 0.598, 24.568], [8.237, 0.079, 16.228], [2.737, 5.848, 22.562], [9.18, 6.054, 19.054], [7.987, 5.848, 22.564], [7.776, 5.798, 20.463], [7.996, 2.364, 22.563], [0.02, 9.348, 22.75], [6.554, 0.633, 20.17], [3.88, 5.94, 18.771], [1.487, 2.353, 24.141], [8.026, 7.601, 24.514], [1.239, 6.076, 18.702], [5.585, 7.608, 24.579], [5.276, 7.529, 19.296], [2.136, 9.599, 15.598], [1.481, 3.404, 16.246], [1.448, 4.033, 20.389], [4.15, 4.104, 23.049], [6.738, 2.356, 24.146], [5.266, 9.353, 22.757], [3.854, 0.568, 20.967], [9.083, 0.62, 20.833], [4.61, 5.832, 14.841], [9.177, 7.685, 20.953], [3.932, 4.114, 20.781], [5.159, 7.531, 17.091], [0.335, 7.601, 24.574], [5.258, 4.098, 19.147], [5.589, 0.604, 24.571], [9.401, 7.599, 23.046], [5.582, 4.104, 24.578], [7.869, 9.294, 20.433], [4.155, 0.606, 23.045], [2.774, 7.601, 24.516], [6.733, 5.853, 24.149], [5.271, 2.357, 22.756], [7.899, 2.437, 20.3], [5.263, 5.856, 22.763], [0.04, 0.48, 19.122], [2.744, 9.352, 22.561], [2.482, 5.813, 20.357], [0.027, 7.616, 19.361], [9.137, 4.035, 20.763], [1.486, 9.348, 24.141], [9.309, 9.337, 18.977], [7.996, 9.351, 22.562], [2.646, 2.321, 20.44], [0.332, 4.1, 24.575], [9.406, 0.6, 23.044], [6.736, 9.353, 24.143], [1.39, 7.541, 20.827], [2.873, 0.967, 16.178], [1.482, 5.848, 24.145], [3.896, 7.591, 20.848], [2.619, 9.366, 20.483], [9.935, 6.258, 14.793], [10.145, 7.732, 13.184], [5.153, 0.512, 19.085], [7.014, 2.633, 14.831], [6.736, 8.896, 18.773], [9.854, 1.811, 15.245], [6.818, 8.949, 16.716], [8.189, 8.008, 12.471], [10.416, 4.259, 18.737], [7.932, 2.471, 16.66], [1.328, 9.252, 18.94], [2.857, 9.142, 13.805], [6.816, 2.932, 18.512], [6.65, 7.555, 20.814], [1.702, 2.163, 18.512], [9.336, 2.149, 18.682], [5.726, 0.479, 17.528], [9.858, 0.249, 15.675], [6.594, 4.023, 20.735], [3.864, 3.883, 17.206], [4.181, 9.477, 19.066], [2.617, 2.568, 16.995], [8.6, 5.927, 15.734], [0.435, 0.122, 16.995]]}, "structure_after_r2SCAN": {"cell_angstrom": [10.5, 10.5, 30.0], "elements": "O Si O O Si O O O O O O O Si Si O O Si Si O O Si O O O O O O Si Si O Si Si O Si Si Si O Si O O O Si Si O O O O O Si Si O O Si Si O O O O O O Si O O O O Si O O O O Si O O O O Hf O O Hf O O O O O O O Hf O O O O O O Hf O O O O Hf O O O Hf Hf O O Hf Hf O O O O O O O O Hf O Hf O Hf Hf O Hf O Hf O Hf O Hf Hf O Hf O O Hf O Hf Hf O O Hf O Hf O Sm V O O O Sm O Sm Sm O O O O O O O V O O O V V O", "tags": "111010100010011100000100100111111011000101011111000100100001010010110010122222112211112221212122112212111122211111121222122221212111212122211211111111111111111111111111", "positions_angstrom": [[2.487, 4.927, 10.338], [2.866, 9.349, 12.152], [2.648, 2.394, 10.428], [10.174, 3.996, 5.421], [6.617, 2.723, 12.951], [6.128, 1.006, 5.899], [5.615, 1.235, 10.39], [4.032, 7.667, 8.522], [0.287, 7.834, 7.737], [8.171, 8.088, 8.086], [5.933, 1.216, 12.941], [9.475, 1.37, 5.812], [5.433, 10.312, 6.793], [2.585, 3.683, 9.348], [9.879, 8.718, 10.1], [9.345, 0.229, 11.689], [9.619, 8.668, 8.487], [2.504, 10.096, 7.055], [2.319, 4.42, 5.8], [2.261, 8.677, 6.253], [0.765, 8.012, 6.193], [6.958, 7.145, 10.188], [1.303, 0.606, 6.682], [10.314, 9.224, 5.582], [1.24, 9.507, 11.923], [5.412, 8.695, 6.476], [7.575, 3.194, 5.723], [1.204, 5.907, 10.449], [5.327, 0.313, 11.708], [5.696, 4.005, 12.475], [6.589, 7.749, 11.68], [8.878, 1.686, 11.084], [10.267, 2.508, 10.873], [4.936, 7.294, 7.218], [5.435, 5.37, 13.355], [1.082, 2.003, 10.044], [6.409, 2.52, 8.025], [6.594, 1.3, 9.086], [6.242, 6.45, 7.665], [1.213, 2.95, 8.71], [8.523, 5.543, 8.645], [0.053, 9.946, 10.929], [10.264, 0.127, 6.466], [8.099, 1.357, 9.684], [10.418, 4.982, 9.972], [3.729, 0.226, 11.999], [5.521, 6.707, 12.403], [9.008, 3.641, 16.124], [9.132, 2.937, 6.13], [0.816, 5.0, 6.053], [6.099, 10.469, 8.276], [1.666, 7.233, 9.589], [6.217, 2.586, 6.4], [9.75, 4.507, 8.519], [3.409, 8.504, 10.89], [9.269, 3.171, 7.734], [0.504, 5.069, 7.651], [4.152, 6.164, 6.342], [0.719, 6.55, 5.489], [6.004, 9.308, 11.625], [3.755, 4.588, 6.572], [0.952, 6.328, 11.955], [2.544, 9.824, 8.647], [3.454, 4.271, 8.136], [0.768, 0.452, 9.892], [7.463, 6.754, 8.658], [6.657, 5.506, 14.443], [7.928, 2.568, 12.005], [3.888, 0.28, 6.652], [4.923, 3.544, 6.074], [2.848, 8.317, 9.384], [9.679, 10.195, 7.929], [2.204, 7.008, 15.729], [3.129, 1.645, 21.678], [0.403, 1.637, 21.873], [4.533, 6.886, 22.168], [3.161, -0.112, 23.629], [8.412, -0.111, 23.63], [3.499, 5.537, 16.1], [0.361, 8.696, 14.246], [0.397, 5.133, 21.877], [8.407, 3.388, 23.644], [4.555, 1.492, 18.203], [6.814, 5.087, 18.076], [1.738, -0.08, 19.84], [8.805, 6.332, 15.312], [9.78, 3.384, 22.168], [3.157, 3.385, 23.639], [0.722, -0.118, 23.688], [8.356, -0.887, 15.49], [3.12, 5.131, 21.681], [9.656, 5.376, 18.118], [8.37, 5.131, 21.683], [8.247, 5.154, 19.562], [8.379, 1.647, 21.683], [0.403, 8.632, 21.869], [6.935, -0.189, 19.266], [4.316, 5.095, 18.092], [1.87, 1.636, 23.261], [8.409, 6.884, 23.634], [1.805, 5.349, 17.713], [5.968, 6.891, 23.698], [5.65, 6.81, 18.391], [2.133, 8.952, 15.412], [1.201, 2.582, 15.641], [1.824, 3.376, 19.614], [4.533, 3.388, 22.168], [7.121, 1.639, 23.265], [5.649, 8.636, 21.876], [4.258, -0.097, 20.077], [9.46, -0.106, 19.98], [4.087, 5.304, 14.23], [9.594, 6.934, 20.02], [4.291, 3.378, 20.042], [5.001, 6.875, 16.398], [0.718, 6.885, 23.693], [5.672, 3.437, 18.532], [5.973, -0.112, 23.691], [9.785, 6.882, 22.165], [5.966, 3.388, 23.697], [8.212, 8.521, 19.45], [4.538, -0.11, 22.164], [3.157, 6.884, 23.636], [7.117, 5.137, 23.268], [5.654, 1.64, 21.875], [8.267, 1.715, 19.517], [5.646, 5.139, 21.882], [0.374, -0.161, 18.352], [3.127, 8.635, 21.68], [2.861, 5.095, 19.554], [0.474, 6.909, 18.355], [9.508, 3.327, 19.847], [1.869, 8.632, 23.26], [9.758, 8.605, 18.107], [8.379, 8.635, 21.681], [2.981, 1.635, 19.614], [0.715, 3.383, 23.694], [9.79, -0.116, 22.163], [7.119, 8.636, 23.262], [1.778, 6.889, 19.842], [3.062, 0.355, 15.644], [1.865, 5.132, 23.265], [4.283, 6.928, 19.964], [3.025, 8.701, 19.58], [9.144, 4.617, 13.522], [9.848, 6.886, 13.191], [5.497, -0.086, 18.216], [7.08, 3.053, 14.472], [7.19, 7.985, 17.691], [9.678, 1.017, 14.294], [6.945, 7.731, 15.495], [7.866, 7.776, 12.691], [10.781, 3.419, 17.764], [7.891, 1.53, 15.939], [1.815, 8.674, 17.888], [3.044, 8.833, 13.652], [7.056, 2.118, 17.879], [7.049, 6.881, 19.93], [1.846, 1.48, 17.835], [9.541, 1.352, 17.858], [6.072, -0.098, 16.667], [9.899, -0.476, 14.924], [6.992, 3.399, 20.017], [3.636, 3.33, 16.291], [4.633, 8.855, 18.22], [2.587, 1.932, 16.224], [8.326, 4.695, 14.905], [0.524, -0.291, 16.228]]}, "notes_on_the_results": {"known_limit": "Where our DFT code holds a lanthanide's 4f shell in the core, it uses pslibrary's PAW files with an added f projector. That projector was set by agreement with VASP, so a repeat in VASP isn't wholly independent. "}, "run_times": ["melt and quench of 2 cells with the learned potential PET-MAD, 64 runs (168 atoms): 2,203 to 5,305 s each on 4 vCPUs (AMD EPYC, Intel Xeon).", "r²SCAN relaxation in our DFT code, 128 runs (168 atoms): 153 to 782 s each on 16 vCPUs (AMD EPYC, Intel Xeon).", "HSE06 single point in our DFT code, 4 runs (168 atoms): 536 to 917 s each on 16 vCPUs (AMD EPYC)."]}